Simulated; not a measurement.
{"formula": "LiEu(SO4)2", "space_group": "P-4n2", "property": "band gap", "method": {"name": "HSE06, without phonons or spin–orbit coupling", "program": "dft", "known_error": "We have no test on trivalent europium, whose empty 4f level may set the gap, and in our tests on three chalcogenides of divalent europium, whose gaps start from 4f levels, HSE06 was 1 to 1.5 eV narrower than the measured gap."}, "notes": ["HSE06 with spin–orbit coupling isn't set up here for magnets.", "Spin–orbit coupling, which is left out, splits a partly filled f shell, and may change this gap markedly.", "The remaining notes are on the crystal's structure and ground state.", "r²SCAN puts Eu's filled 4f levels too high, which narrows the gap of a compound of divalent Eu or closes it, and its volume can be 5% too small. It also binds trivalent Eu too weakly, by about 0.6 eV for each Eu atom beyond its usual error, in our test against measurement.", "r²SCAN can choose the wrong magnetic order, or give one to a crystal that really has none."], "caution": "The crystal's structure or ground state is in some doubt; see the notes after the results.", "values": {"band_gap_eV": 2.81, "gap_type": "direct", "valence_top_at": "A", "conduction_bottom_at": "A", "least_direct_gap_eV": 2.81, "band_gap_with_spin_orbit_eV": null}, "structure": {"cell": {"a": 7.599, "c": 6.142}, "sites": [["Li", "2c", 0, 0.5, 0.25], ["Eu", "2d", 0, 0.5, 0.75], ["S", "4f", 0.2214, 0.2786, 0.25], ["O", "8i", 0.0949, 0.798, 0.678], ["O", "8i", 0.097, 0.3248, 0.0702]], "relaxed_in": "r²SCAN", "starting_structure": "a measured one from the Crystallography Open Database"}, "ground_state": {"method": "r²SCAN", "program": "dft", "energy_above_hull_meV_per_atom": 128, "band_gap_eV": 0.68, "magnetic_order": "ferromagnetic", "kind_of_order_is_decided_in_this_method": false}, "notes_on_the_results": {"notes": ["Both edges belong to the majority spin.", "The remaining notes are on the crystal's structure and ground state.", "Its volume ends 9% larger than in the measured structure from which it began, which is beyond the usual error.", "The crystal's relaxation began in space group Pnn2 with 24 atoms in the primitive cell, and ended within 0.03 Å of the higher symmetry of space group P-4n2.", "Its Eu has a moment of about 6 μB, which marks it as trivalent, or nearly so. The real trivalent ion has no moment in its ground state, since its orbital moment, which is left out here, cancels its spin. r²SCAN also puts its one empty majority-spin 4f level at or just above the Fermi level, which closes any real gap or makes it far too narrow.", "The magnetic order is undecided, since the lowest states are too close to rank with confidence.", "The gap depends on the order: in r²SCAN and on the same k-points, another state, with opposed spins and no net moment, has a gap that is 0.06 eV wider."]}, "run_times": {"this_property": ["HSE06 single point with band energies (24 atoms, 36 k-points, bands at 8 k-points, spin-polarised): 3.1 min on 16 vCPUs (AMD EPYC)."]}}